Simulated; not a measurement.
{"formula": "Ca2NiSi", "space_group": "R3m", "property": "Bader charges", "method": {"name": "r²SCAN+rVV10, with Bader's analysis of the density", "program": "our DFT code", "known_error": "In our tests on over 100 crystals, our DFT code's and VASP's mean charges of an element differed by 0.01 e in the median, and by about 0.3 e at most, in perchlorates, where our DFT code's match a calculation with all the electrons."}, "notes": ["A Bader charge is not an oxidation state: in a salt it's usually smaller, and in an alloy it also counts how the atoms share the space.", "Our own script averages the atoms' charges, and gives any maximum of the density on a bond between two like atoms of a non-metal or metalloid to those atoms.", "Electrons between the atoms, as in an electride, count as an atom's unless the density has a maximum there."], "values": {"mean_charges_e": {"Ca": 1.01, "Ni": -1.11, "Si": -0.92}, "mean_basin_volumes_Å3": {"Ca": 26.3, "Ni": 23.8, "Si": 27.7}}, "structure": {"cell": {"a": 3.99, "c": 22.659}, "sites": [["Ca", "3a", 0, 0, 0], ["Ca", "3a", 0, 0, 0.1709], ["Ni", "3a", 0, 0, 0.4185], ["Si", "3a", 0, 0, 0.7522]], "relaxed_in": "r²SCAN+rVV10", "starting_structure": "a calculated one from the Alexandria database"}, "ground_state": {"method": "r²SCAN+rVV10", "program": "our DFT code", "energy_above_hull_meV_per_atom": 29, "magnetic_order": "none"}, "run_times": {"this_property": ["Our DFT code, r²SCAN+rVV10 single point with Bader charges (4 atoms, 2,646 k-points): 45 s on 4 vCPUs (AMD EPYC)."]}}